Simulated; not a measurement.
{"formula": "WFe2Pt", "space_group": "I-4m2", "property": "magnetic ground state among collinear orders", "method": {"name": "r²SCAN", "program": "dft", "known_error": "On metals of V to Ni other than oxides and halides in our tests, it told rightly whether a magnet has a net moment or is an antiferromagnet in 82 of 96, made strong magnets' net moments 14% too large on average, and gave moments to 13 of 22 that have no magnetic order. Its competing phases and elements may have used any of our builds. Put on one zero, their energies agreed within 0.13 meV per atom in nine of ten, but about one magnetic run in fifty ended in another state."}, "notes": ["The moments are spins alone, and a site's is that within a sphere whose radius is about 0.4 of its atom's shortest bond.", "A label such as Fe1 counts that element's sites, in the structure's order.", "The values with spin–orbit coupling rest on a further run, with no atom moved and the spins started along c. All the others leave it out.", "Moments that are too large can reverse the polarisation's sign, as they do in iron.", "r²SCAN puts the magnetic metals Cr, Fe and Co too low in energy beside many of their compounds, so one that has been made can seem unstable, most of all where that element is among its competing phases.", "In our tests r²SCAN made most magnetic metals' net moments too large, a few by over half. A weak moment can be several times too large, and even a large one may not be real."], "caution": "Some of these results are doubtful; see the notes after them.", "values": {"magnetic_order": "ferrimagnetic", "kind_of_order_is_decided_in_this_method": true, "net_moment_μB_per_formula_unit": 3.84, "magnetisation_T": 0.83, "site_moments_μB": {"W": -0.63, "Fe1": 2.62, "Fe2": 2.3, "Pt": -0.04}, "spin_polarisation_at_fermi_level_percent": -26, "with_spin_orbit": {"sizes_of_spin_moments_μB": {"W": 0.6, "Fe": {"from": 2.31, "to": 2.61}}, "net_spin_moment_μB_per_formula_unit": 3.88}, "without_it_on_the_same_k_points": {"sizes_of_spin_moments_μB": {"W": 0.63, "Fe": {"from": 2.3, "to": 2.62}}, "net_spin_moment_μB_per_formula_unit": 3.84}, "list_of_orders": [{"order": "parallel spins on Fe1 and Fe2 with W opposed", "energy_meV_per_magnetic_atom": 0}, {"order": "spins opposed in 1/4 of the Fe1–Fe2 pairs at 2.69 Å, half of the Fe1–Fe1 pairs at 4.70 Å and 1/4 of the Fe1–Fe2 pairs at 6.12 Å", "energy_meV_per_magnetic_atom": 56}, {"order": "spins opposed in 1/4 of the Fe1–Fe2 pairs at 2.69 Å, half of the Fe1–Fe1 pairs at 4.70 Å and 3/4 of the Fe1–Fe2 pairs at 6.12 Å", "energy_meV_per_magnetic_atom": 65}, {"order": "spins opposed in all of the Fe1–Fe2 pairs at 2.69 Å, none of the Fe1–Fe1 pairs at 4.70 Å and all of the Fe1–Fe2 pairs at 6.12 Å", "energy_meV_per_magnetic_atom": 190}]}, "structure": {"cell": {"a": 3.723, "c": 7.785}, "sites": [["W", "2a", 0, 0, 0], ["Fe", "2b", 0, 0, 0.5], ["Fe", "2c", 0, 0.5, 0.25], ["Pt", "2d", 0, 0.5, 0.75]], "relaxed_in": "r²SCAN", "starting_structure": "a calculated one from the Alexandria database"}, "ground_state": {"method": "r²SCAN", "program": "dft", "energy_above_hull_meV_per_atom": 166}, "notes_on_the_results": {"notes": ["By their coarse meshes of k-points, the list's energies can be several meV off.", "The polarisation is averaged over about 0.1 eV, and is negative since it favours the minority spin.", "This is the lowest state found from 17 collinear starts. The list's distances and energies, per Fe, are from rougher runs with fewer k-points, on the structure relaxed from parallel spins. With the two compared states relaxed and with the full k-points, the best other state of short period whose large spins aren't parallel (spins opposed in 1/4 of the Fe1–Fe2 pairs at 2.69 Å, half of Fe1–Fe1 at 4.70 Å and 3/4 of Fe1–Fe2 at 6.12 Å) lies 49 meV per Fe higher. An order that turns over less often, as with two layers up and two down, or unevenly, as with one spin in four, lies closer to parallel spins, at +43 meV per Fe with the full k-points, but isn't counted as the best other state. The list leaves out further states, from +73 up."]}}